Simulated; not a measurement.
{"formula": "AgCr2S4", "space_group": "C2/m", "property": "magnetic moments under pressure", "method": {"name": "r²SCAN, from cells of slightly less and more volume with the shape and atoms relaxed, at 0 K", "program": "dft", "known_error": "In our tests of r²SCAN on three strongly magnetic metals, the net moment's fall with pressure was within 12% of the measured one in two of them, but three times too small in YFe₂, and in 29 crystals whose d ln m/d ln V was 1 or more, another meta-GGA found no magnetic order in half, and typically differed by a factor of two in the rest."}, "notes": ["The remaining notes are on the crystal's structure and ground state.", "Without a U, r²SCAN can turn an insulating sulfide or selenide with moments into a metal, as r²SCAN did GaV₄S₈ in our tests, though most such metals had no gap in HSE06 either.", "r²SCAN can give a metal moments that are too large, or that the real one lacks, and can choose the wrong order."], "caution": "Some of these results are doubtful; see the notes after them.", "structure": {"cell": {"a": 13.773, "b": 3.492, "c": 5.97, "beta": 116.23}, "sites": [["Ag", "2a", 0, 0, 0], ["Cr", "4i", 0.2584, 0, 0.2721], ["S", "4i", 0.1376, 0, 0.4668], ["S", "4i", 0.3503, 0, 0.014]], "relaxed_in": "r²SCAN", "starting_structure": "a calculated one from the Alexandria database"}, "values": {"log_moment_slope_with_log_volume": 0.39, "hydrostatic_bulk_modulus_GPa": 59.7}, "ground_state": {"method": "r²SCAN", "program": "dft", "energy_above_hull_meV_per_atom": 47, "magnetic_order": "ferromagnetic"}, "notes_on_the_results": {"notes": ["With 2% less and more volume (steps of 0.02 in ln V), and the shape and atoms relaxed, in the same magnetic order, the pressure changes by +1.28 and −1.11 GPa, which is a bulk modulus of 59.7 GPa. Each 1% of volume changes a by 0.74%, b by 0.19% and c by 0.24%, and the angles too.", "The integral of the spin density's size, which is 0.99 μB per atom, changes by −0.78% when squeezed and by +0.77% when stretched, so d ln m/d ln V is 0.39. The net moment changes by −0.004 and +0.005 μB per formula unit.", "In this method a strain lowers the structure's energy, so it is mechanically unstable, and these results are for it with its symmetry kept.", "The remaining notes are on the crystal's structure and ground state.", "Another structure of this formula, one from the Materials Project in space group Fd-3m, lies 42 meV per atom below the crystal."]}, "run_times": {"this_property": ["r²SCAN relaxation in a fixed cell, 9 runs (7 atoms, 784 k-points, spin-polarised): from 28 s to 97 s (both of those: 2 steps) on 16 vCPUs (Intel Xeon), summing to 8.2 min."]}}